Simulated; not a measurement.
{"formula": "SrCrMnP2", "space_group": "I-4m2", "property": "plasma frequency and Fermi velocity", "method": {"name": "r²SCAN", "program": "The DFT code and BoltzTraP2 26.3.1", "known_error": "In our tests on 28 metals, its plasma frequencies missed the measured ones by 13% in the median and were mostly too high, most of all in the magnets Fe and FeSn, at 1.7 and 2.6 times the measured."}, "notes": ["BoltzTraP2 interpolated the bands from 270 irreducible k-points. The sums over the Fermi surface are at 300 K, without spin–orbit coupling. The plasma frequency is Drude's, unscreened. All electrons are taken to have one mean free path λ, which isn't calculated. Correlations that make electrons heavier are left out.", "These are the figures of the magnetic order that is given, and can change much with that order.", "The remaining notes are on the crystal's structure and ground state.", "r²SCAN can give a metal moments that are too large, or that the real one lacks, and can choose the wrong order."], "values": {"plasma_frequency_eV": 2.14, "rms_fermi_velocity_1e5_m_per_s": 3.75, "resistivity_times_mean_free_path_1e-16_ohm_m2": 40.5, "lowest_plasma_frequency_eV": 0.75, "highest_plasma_frequency_eV": 2.56, "resistivity_times_mean_free_path_along_best_axis_1e-16_ohm_m2": 28.3, "resistivity_times_mean_free_path_along_worst_axis_1e-16_ohm_m2": 298}, "structure": {"cell": {"a": 4.006, "c": 12.001}, "sites": [["Sr", "2a", 0, 0, 0], ["Cr", "2c", 0, 0.5, 0.25], ["Mn", "2d", 0, 0.5, 0.75], ["P", "4e", 0, 0, 0.3605]], "relaxed_in": "r²SCAN", "starting_structure": "a calculated one from the Alexandria database"}, "ground_state": {"method": "r²SCAN", "program": "dft", "energy_above_hull_meV_per_atom": 0, "magnetic_order": "antiferromagnetic"}, "notes_on_the_results": {"notes": ["The plasma frequency is 2.56 eV in the ab plane and 0.75 along c, with a root mean square of 2.14. On their own k-mesh, these sums have 0.24 states per eV and atom at the Fermi level.", "The resistivity times λ is 28.3 × 10⁻¹⁶ Ω m² in the ab plane and 298 along c, with a harmonic mean of 40.5."]}, "run_times": {"this_property": ["r²SCAN single point with band energies, 5 runs (10 atoms, 512 k-points, spin-polarised): from 23 s (bands at 50 k-points) to 43 s (bands at 320 k-points) on 16 vCPUs, summing to 3.0 min.", "BoltzTraP2, band interpolation and Boltzmann transport, 3 runs (10 atoms): from 3 s (12 bands, 270 irreducible k-points) to 4 s (14 bands, 115 irreducible k-points) on 4 vCPUs (AMD EPYC), summing to 11 s.", "Together these used 48 vCPU-minutes."]}}